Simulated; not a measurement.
{"formula": "Ta2Sb2S7", "space_group": "Imm2", "property": "point defect", "of": {"defect": "N on S's site", "site": ["S", "4d", 0, 0.1147, 0.8477]}, "method": {"name": "HSE06 supercell at one k-point, with the atoms held where r²SCAN+rVV10 left them after a search in PBEsol, and corrected for its size", "program": "VASP 6.6.1, with our DFT code for the band gap and the permittivities, and pydefect 0.10.1 for the correction"}, "notes": ["Only the nearest neighbours are listed, so longer bonds may be left out."], "caution": "Some of these results are doubtful; see the notes after them.", "structure": {"cell": {"a": 3.467, "b": 13.276, "c": 12.176}, "sites": [["Ta", "2a", 0, 0, 0], ["Ta", "2b", 0, 0.5, 0.2583], ["Sb", "4d", 0, 0.2009, 0.5314], ["S", "2a", 0, 0, 0.6011], ["S", "4d", 0, 0.1147, 0.8477], ["S", "4d", 0, 0.3072, 0.1767], ["S", "4d", 0, 0.3909, 0.5844]], "relaxed_in": "r²SCAN+rVV10", "starting_structure": "a calculated one from the Alexandria database"}, "values": {"host_band_gap_eV": 0.65, "stable_charges": [0, -1], "further_charges_may_be_stable": true, "transition_levels": [{"charges": "0/-1", "above_valence_band_eV": null, "below_conduction_band_eV": null}]}, "ground_state": {"method": "r²SCAN+rVV10", "program": "our DFT code", "energy_above_hull_meV_per_atom": 108, "magnetic_order": "none"}, "notes_on_the_results": {"notes": ["Charges from +1 to −1 were calculated, in a supercell of 55 atoms whose images lie 12.2 Å apart. There, at one mean-value k-point, away from Γ, VASP relaxed ten defect structures with PBEsol, and then, with r²SCAN+rVV10, the best at each charge that the defect held. A relaxation stops, often at its first step in the second functional, once it is predicted to gain under 4 meV more in the first or 8 meV in the second, and that gain is counted. One that runs out of steps may have up to 50 meV left. The size correction (after Kumagai and Oba) uses a static permittivity of 10 to 81 by axis. Of three sites it is on the one that is lowest at a charge of −1, by 0.25 and 0.60 eV in PBEsol. Its other charges were started only there, and on another site its levels may differ. Of the four sites that S has, only three were calculated.", "VASP then ran HSE06 on three of the defect's structures and on the perfect cell, with the atoms held. Those are the states that were stable in r²SCAN or might become so, and the hybrid hasn't tested any other charge. The valence-band top is the perfect cell's highest level, moved by r²SCAN's step from its k-point to the true top, and the gap of 0.7 eV is HSE06's by our DFT code. These values leave out spin–orbit coupling, which narrows the ground state's gap by 0.02 eV.", "A carrier that is widely spread in r²SCAN isn't shown to be localised in the hybrid. In so small a cell its exchange with itself and the size correction then make its level too deep, so that isn't settled. In our tests such acceptors came out 0.15 to 0.35 eV deeper than measured.", "A charge of +1 isn't counted, since its last carriers may belong to the host, and stay near the defect only in so small a cell. But it may be a real state of the defect.", "As the Fermi level rises through the gap, the defect's charge seems to go from +1 to 0, then −1. (+1/0) isn't settled, and came out 0.20 eV above the valence-band top and 0.45 eV below the conduction-band bottom. (0/−1) isn't settled, and came out 0.25 eV above the valence-band top and 0.40 eV below the conduction-band bottom.", "Counting from the valence-band top, the study from r²SCAN+rVV10's energies, in the same gap, has (0/−1) at 0.09 eV.", "At a charge of −1, it has 3 Ta at 1.98 to 2.10 Å and 2 S at 2.90 Å, where S had 3 Ta at 2.40 to 2.55 Å and 2 S at 2.90 Å, and lies 0.6 Å off the site. At a charge of 0, with one unpaired electron and 65% of the atoms' spin on five Ta, it has 3 Ta at 1.95 to 2.12 Å and 2 S at 2.93 Å, where S had 3 Ta at 2.40 to 2.55 Å and 2 S at 2.90 Å, and lies 0.6 Å off the site. At a charge of +1, it has 3 Ta at 1.92 to 2.16 Å and 2 S at 2.97 Å, where S had 3 Ta at 2.40 to 2.55 Å and 2 S at 2.90 Å, and lies 0.6 Å off the site.", "The remaining notes are on the crystal's structure and ground state.", "In r²SCAN+rVV10, a gap as narrow as this crystal's is often half the real one, or less."], "on_the_method": {"known_error": "Only two deep acceptors' levels were checked, which were 0.06 and 0.13 eV deeper than measured."}}, "run_times": {"this_property": ["Our DFT code, r²SCAN single point, 2 runs (11 atoms): 8 s (48 k-points) and 16 s (135 k-points) on 4 vCPUs (AMD EPYC).", "Our DFT code, r²SCAN single point with band energies (11 atoms, 81 k-points, bands at 102 k-points): 15 s on 16 vCPUs (AMD EPYC).", "Our DFT code, r²SCAN single point with band energies, 2 runs (11 atoms, 81 k-points): 17 s (bands at 4 k-points) and 24 s (bands at 41 k-points) on 4 vCPUs.", "Our DFT code, HSE06 single point with band energies (11 atoms, 81 k-points, bands at 7 k-points): 3.1 min on 16 vCPUs (Intel Xeon).", "Our DFT code, HSE06 single point (11 atoms, 81 k-points): 1.7 min on 16 vCPUs (Intel Xeon).", "Our DFT code, r²SCAN DFPT Γ-point phonons, permittivity and Born charges with their ground state (11 atoms, 135 k-points, further k-points of its own for the field's response): 3.1 min on 16 vCPUs (Intel Xeon).", "Our DFT code, r²SCAN DFPT Γ-point phonons with their ground state (11 atoms, 640 k-points): 7.6 min on 16 vCPUs (Intel Xeon).", "pydefect, finite-size charge corrections, 14 runs: 2 to 3 s each on 4 vCPUs (AMD EPYC), summing to 32 s.", "Its runs, timed or not, include those on the perfect crystal, and the semilocal search for the defect's structures."]}}